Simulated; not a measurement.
{"step": "Ni(CH2CHCH2)(Cp)* → Ni(CH2CHCH)(Cp)* + H*", "covered_by": "Si*, 18 in the cell, or 15.6 a nm²", "abbreviations": {"Cp": "cyclopentadienyl, C5H5"}, "face": "NiSi₂(111)", "about": "Part of a network of reactions for the thermal atomic layer deposition of NiSi2 on itself. The slab was cut from the crystal at rev-vdW-DF2's lattice (a = 5.437 Å), and is 10.9 Å thick, with its lowest 50% of atoms held and Si outermost. In rev-vdW-DF2 it had the lowest surface energy of 18 endings of 9 low-index faces that aren't polar, each in its smallest cell, at chemical potentials midway between those of the film's equilibria with its two neighbouring solids. In rev-vdW-DF2's tests of this slab with Cl, CO and an adatom, a finer k-mesh than the energies' moved an energy of adsorption by up to 0.02 eV (2.5%), a wider cell (where the site was the same) by 0.009 eV (1.1%), and more held layers by 0.01 eV (1.2%), where the percentages are of those energies' mean size.", "method": "Plane-wave PAW DFT in our DFT code. rev-vdW-DF2 made the structures and vibrations, from starts that learned potentials proposed, and r²SCAN+rVV10, optB88-vdW and RPBE are single points on those structures. optB88-vdW is close kin to rev-vdW-DF2, so their agreement shows little. RPBE has no dispersion, so it binds large fragments too weakly, to the slab and to each other. A star marks what is adsorbed. Energies are electronic, with no zero-point energy unless they say so. PET-MAD ran with D3 dispersion. The slab is Ni36Si72, with its lowest 54 atoms held, in a cell of 1.15 nm² by 32.5 Å, with a dipole correction. Its k-mesh is 2×2 shifted for structures and 3×3 shifted for energies, which are extrapolated from a Gaussian smearing of 0.2 eV. Each energy had a search for lower electronic states. rev-vdW-DF2's also tested for a magnet, and the other methods have spin only where it found one. In a bond or a structure the slab's atoms are marked (s) and the layer's (l), and z is from the slab's highest atom under the layer alone. Atoms count as bonded within 1.22 times the sum of their covalent radii plus 0.1 Å, and hollows of different stacking aren't told apart. Wavenumbers are with the slab held still, so by the reduced mass the stretch of a bond to one of its atoms is too low, by up to about half where that atom is much the lighter. The layer is held still too, so the stretch of a heavy atom's bond to one of its light atoms can be several times too low. The layer serves as the surface. Its atoms stay near their places in the lowest arrangement found in which all touch the slab, and none of the slab's moves by over about 1.8 Å. Each energy is taken against that layer alone. Whatever the equation names is added to the whole layer. Whether such a layer would form, or last at a process's temperature, isn't tested here. Each reactant and product is at its lowest found, in a cell of its own with the whole layer. But Ni(CH2CHCH2)(Cp)* was sought by landing the free molecule, so a lower form may lie behind a barrier. A path may pass through such a form, and the values still count from the given one.", "the_layer_alone_in_rev-vdW-DF2": {"copies_by_their_bonds": {"Si to 1 Ni and 3 Si": 9, "Si to 1 Si": 9}, "contacts_of_bonding_length_between_copies": {"Si–Si": 27}}, "search": "The learned potential PET-MAD began 18 scans and 40 guesses with the bonds half made, and refined the lowest. DFT tried 2 of its lowest paths, and a lower one may exist. Moves between sites are taken to be faster than the step.", "known_errors": ["Against 15 barriers of small molecules on Ru, Rh, Ir and NiAl, derived from measurements (three are those of functionals that match molecular beams, one of them RPBE), the mean absolute error was 0.41 eV (46% of the mean size) in rev-vdW-DF2, 0.50 (55%) in r²SCAN+rVV10, 0.35 (39%) in optB88-vdW and 0.16 (18%) in RPBE. On average rev-vdW-DF2 put the 7 from the gas 0.56 eV (77%) too low, the 5 splittings on the surface 0.29 eV (31%) too low and the 3 recombinations 0.28 eV (22%) too high. In rev-vdW-DF2, 29 differences between them of over 0.2 eV (0.87 on average) were 58% off, and 86% had the right sign. So rev-vdW-DF2 missed our pass mark (0.2 eV and 25%, with differences under 50% off and 85% right in sign). RPBE met it. Trends between faces are barely tested. No measured case had a halogen, a precursor or a large ligand, or was on Mo or a silicide.", "In all 26 whole reactions that were checked against tabulated enthalpies (of metal halides, carbonyls and RuO₄), all four methods put the way from the gaseous precursor to the film too far uphill, by a mean 1.6 to 1.9 eV a molecule (47% to 57% of the mean size). Their spread doesn't show this error, and how it's shared among the steps is unknown.", "That check is of clean faces. Among spectators only two values were checked, water's binding among O on Ru and CO's barrier to burning among O on Rh (with 0.44 of a layer, against the measured 0.5), and the mean absolute error was 0.18 eV (20% of the mean size) in rev-vdW-DF2, 0.33 (37%) in r²SCAN+rVV10, 0.18 (21%) in optB88-vdW and 0.27 (30%) in RPBE. These are too few for a pass.", "A lower arrangement may exist. A fragment that is no step's reactant has seldom had such a start.", "Of 161 random states and tops on covered faces, a search twice as long from another seed found one lower by over 0.1 eV for 29 (18%), by 1.12 eV at most, and only a higher one for 25. It found one for 1 of the 2 that had none.", "In 14 random cases with no spin in the narrower cells, VASP's r²SCAN+rVV10 gave the saddles' heights over their two ends within 0.008 eV of this program's on average (1.0% of their mean size), and 0.04 eV at worst."], "outcome": "The top is a saddle that was converged on DFT's forces, with a negative curvature along its mode. DFT relaxations from its two sides gave the structures before and after it. Those could stop at 0.05 eV/Å, so either may be a shelf and no true minimum.", "top_above_the_reactants_eV": {"covered": {"rev-vdW-DF2": 1.05, "r²SCAN+rVV10": 1.21, "optB88-vdW": 1.07, "RPBE": 1.4, "range": "0.35 eV, 30% of their mean size (0.16 eV without RPBE)"}, "clean": {"rev-vdW-DF2": 1.29, "r²SCAN+rVV10": 1.35, "optB88-vdW": 1.36, "RPBE": 1.41}}, "top_above_the_free_molecule_eV": {"covered": {"rev-vdW-DF2": 0.01, "r²SCAN+rVV10": -0.15, "optB88-vdW": -0.28, "RPBE": 0.94, "range": "1.22 eV, 354% of their mean size (0.29 eV without RPBE)", "signs": "differ, but only by RPBE's"}, "clean": {"rev-vdW-DF2": -0.43, "r²SCAN+rVV10": -0.59, "optB88-vdW": -0.48, "RPBE": 0.96}}, "rise_of_the_top_from_the_clean_face_eV": {"rev-vdW-DF2": 0.44, "r²SCAN+rVV10": 0.44, "optB88-vdW": 0.19, "RPBE": -0.02, "range": "0.46 eV, 169% of their mean size (0.25 eV without RPBE)", "signs": "too near zero to tell"}, "rates": {"about": "By transition-state theory, at kT/h over the highest in free energy of the top and the two sides, with no tunnelling, diffusion or count of equivalent paths. Where two fragments meet, a constant is per site, and is to be multiplied by both coverages. The adsorbate's atoms vibrate harmonically on a rigid slab, with imaginary modes and those under 50 cm⁻¹ raised to that, which understates the entropy of what is loosely bound. They leave out the layer's own vibrations and the entropy of its arrangements. The products apart have no energy here, so no rise to them is counted.", "°C": [200, 300, 400], "forward": {"rev-vdW-DF2_zero_point_change_to_the_top_eV": -0.14, "rev-vdW-DF2_prefactor_over_the_top_at_300_°C_per_s": "6.1e+12", "log10_rate_constant_per_s": {"rev-vdW-DF2": [3.0, 4.8, 6.0], "r²SCAN+rVV10": [1.3, 3.4, 4.9], "optB88-vdW": [2.8, 4.6, 5.9], "RPBE": [-0.7, 1.7, 3.4], "range": [3.7, 3.1, 2.6], "range_without_RPBE": [1.7, 1.4, 1.1]}}, "from_the_gas": {"about": "Of an ideal gas that is trapped at every collision, and then either leaves or takes this step, on 15 sites a nm².", "collisions_per_site_and_s_at_10_Pa": [6300.0, 5700.0, 5300.0], "log10_chance_per_collision": {"rev-vdW-DF2": [-3.8, -3.8, -3.7], "r²SCAN+rVV10": [-2.1, -2.4, -2.5], "optB88-vdW": [-0.7, -1.2, -1.5], "RPBE": [-13.7, -12.0, -10.7], "range": [13.0, 10.8, 9.2], "range_without_RPBE": [3.1, 2.6, 2.2]}}}, "in_rev-vdW-DF2": {"apart": {"Ni(CH2CHCH2)(Cp)*": "C to 1 Si", "H*": "H to 1 Si"}, "along_the_path": {"before": {"eV_against_the_top_on_the_structures_mesh": -1.03, "parting_C7–H9_Å": 1.1, "bonded": "C to 1 Si"}, "top": {"eV_against_the_top_on_the_structures_mesh": 0.0, "parting_C7–H9_Å": 1.77, "bonded": "C to 1 Si"}, "after": {"eV_against_the_top_on_the_structures_mesh": -0.21, "parting_C7–H9_Å": 2.42, "bonded": "C to 1 Si"}}, "at_the_top": {"bonds_to_the_slab_Å": {"C7–Si(l)": [1.89]}, "own_bonds_Å": {"Ni1–C2": 2.2, "Ni1–C5": 1.99, "C2–C5": 1.4, "Ni1–C7": 2.07, "C5–C7": 1.45, "Ni1–H9": 1.48, "Ni1–C10": 2.15, "Ni1–C12": 2.21, "C10–C12": 1.43, "Ni1–C14": 2.19, "C12–C14": 1.42, "Ni1–C16": 2.1, "C14–C16": 1.43, "Ni1–C18": 2.07, "C10–C18": 1.43, "C16–C18": 1.44}, "bader_charge_e": -0.5, "bader_charges_e": {"Ni1": 0.58, "C2": -0.12, "C5": -0.08, "C7": -0.74, "C10": -0.1, "C12": -0.1, "C14": -0.09, "C16": -0.1, "C18": -0.12}, "work_function_eV": {"the_layer_alone": 4.77, "with_it": 3.58}, "moment_of_the_cell_μB": 0.74, "wavenumbers_cm-1": "583i 27 37 49 59 80 103 122 198 207 252 265 312 349 438 516 553 567 585 616 681 767 786 811 816 821 830 852 873 886 925 960 988 1000 1038 1041 1048 1111 1207 1244 1244 1324 1330 1376 1404 1417 1476 1839 2995 3034 3045 3125 3128 3131 3139 3146 3155", "structure_Å": "Ni1 0.00 0.00 6.00; C2 0.20 -2.16 5.64; H3 -0.12 -2.88 6.40; H4 -0.29 -2.24 4.67; C5 1.37 -1.43 5.83; H6 1.96 -1.57 6.74; C7 1.73 -0.35 4.92; H8 2.50 0.33 5.31; H9 0.14 0.34 4.57; C10 -1.49 0.00 7.55; H11 -2.04 -0.89 7.85; C12 -0.28 0.47 8.14; H13 0.25 0.01 8.97; C14 0.13 1.64 7.45; H15 1.02 2.24 7.65; C16 -0.81 1.89 6.41; H17 -0.78 2.70 5.68; C18 -1.82 0.86 6.47; H19 -2.69 0.78 5.81; Si(l) 1.80 -0.47 3.04"}}, "notes": ["Ni(CH2CHCH2)(Cp)* is bound differently on the clean face (Ni to 1 Si; C to 1 Si), so the two faces' values are of unlike states.", "Ni(CH2CHCH2)(Cp)* is taken as it lands from the gas, with no full bond from its Ni to the slab. A form with one may be much lower, and may be the one in which it lands on another face.", "The two faces' tops are bound in unlike ways, so their difference includes a change of path."], "notes_on_the_results": {"doubts": ["Ni(CH2CHCH2)(Cp)* moves an atom of the slab or the layer by 1.41 Å, so it doesn't simply lie on the face as that was cut.", "The top moves an atom of the slab or the layer by 1.37 Å, so it doesn't simply lie on the face as that was cut."]}, "run_times": ["a search for a fragment's layers with the learned potential PET-MAD (129 atoms): 3,088 s on 16 vCPUs (AMD EPYC).", "anneals by molecular dynamics, and relaxations with a learned potential, and not DFT (126 atoms): 99 s on one shared H100.", "relaxations with a learned potential, and not DFT (126 atoms): 1 s on one shared H100.", "rev-vdW-DF2 relaxation of a slab in our DFT code, 2 runs (126 atoms): 89 to 101 s each on 16 vCPUs (AMD EPYC, Intel Xeon).", "rev-vdW-DF2 single point on a slab in our DFT code, with a search for lower electronic states, 3 runs (126 atoms): 61 to 525 s each on 16 vCPUs (AMD EPYC, Intel Xeon).", "a search for a fragment's poses with the learned potential PET-MAD (145 atoms): 1,147 s on 16 vCPUs (AMD EPYC).", "a search for a step's saddles with the learned potential PET-MAD (145 atoms): 3,315 s on 16 vCPUs (Intel Xeon).", "rev-vdW-DF2 search for a saddle and its ends in our DFT code, with the learned potential PET-MAD choosing the steps (145 atoms): 4,779 s on 16 vCPUs (Intel Xeon).", "r²SCAN+rVV10 single point on a slab in our DFT code, with a search for lower electronic states (126 atoms): 257 s on 16 vCPUs (AMD EPYC).", "optB88-vdW single point on a slab in our DFT code, with a search for lower electronic states (126 atoms): 178 s on 16 vCPUs (Intel Xeon).", "RPBE single point on a slab in our DFT code, with a search for lower electronic states (126 atoms): 45 s on 16 vCPUs (AMD EPYC).", "rev-vdW-DF2 single point on a slab in our DFT code, with a search for lower electronic states (145 atoms): 303 s on 32 vCPUs (AMD EPYC).", "r²SCAN+rVV10 single point on a slab in our DFT code, with a search for lower electronic states (145 atoms): 229 s on 32 vCPUs (AMD EPYC).", "optB88-vdW single point on a slab in our DFT code, with a search for lower electronic states (145 atoms): 259 s on 32 vCPUs (AMD EPYC).", "RPBE single point on a slab in our DFT code, with a search for lower electronic states (145 atoms): 503 s on 32 vCPUs (Intel Xeon).", "rev-vdW-DF2 force constants of an adsorbate by finite differences in our DFT code, 4 runs (145 atoms): 956 to 1,786 s each on 16 vCPUs (AMD EPYC, Intel Xeon)."]}